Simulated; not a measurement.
{"formula": "C18H32CdN6O8", "space_group": "C2", "property": "point defect", "of": {"defect": "O vacancy", "site": ["O", "4c", 0.0428, 0.6245, 0.1697]}, "method": {"name": "DD-RSH-CAM supercell at one k-point, with the atoms held where r²SCAN+rVV10 left them after a search in PBEsol, and corrected for its size", "program": "VASP 6.6.1, with our DFT code for the band gap and the permittivities, and pydefect 0.10.1 for the correction", "known_error": "Seven anion vacancies' levels were 0.2 eV from measured ones on average."}, "notes": ["Charges from +2 to −2 were calculated, in a supercell of 130 atoms whose images lie 10.5 Å apart. There, at one mean-value k-point, away from Γ, VASP relaxed 16 defect structures with PBEsol, and then, with r²SCAN+rVV10, the best at each charge that the defect held. A relaxation stops, often at its first step in the second functional, once it is predicted to gain under 4 meV more in the first or 8 meV in the second, and that gain is counted. One that runs out of steps may have up to 50 meV left. The size correction (after Kumagai and Oba) uses a static permittivity of 3.1 to 3.9 by axis. Of three sites it is on the one that is lowest at a charge of 0, by 0.05 and 0.81 eV in PBEsol. Its other charges were started only there, and on another site its levels may differ. Of the four sites that O has, only three were calculated.", "Only the nearest neighbours are listed, so longer bonds may be left out.", "The remaining notes are on the crystal's structure and ground state.", "The gap in r²SCAN+rVV10 is typically 20 to 30% too narrow, by our tests."], "caution": "Some of these results are doubtful; see the notes after them.", "values": {"host_band_gap_eV": 9.09, "transition_levels": [{"charges": "+2/+1", "above_valence_band_eV": 2.03, "below_conduction_band_eV": 7.06}, {"charges": "+1/0", "above_valence_band_eV": 3.78, "below_conduction_band_eV": 5.3}, {"charges": "0/-1", "above_valence_band_eV": 7.82, "below_conduction_band_eV": 1.27}]}, "structure": {"cell": {"a": 25.665, "b": 5.437, "c": 8.975, "beta": 107.25}, "sites": [["N", "4c", 0.045, 0, 0.9346], ["N", "4c", 0.1371, 0.5569, 0.5467], ["N", "4c", 0.154, 0.3014, 0.8255], ["H", "4c", 0.012, 0.1436, 0.6432], ["H", "4c", 0.0151, 0.8777, 0.8812], ["H", "4c", 0.0304, 0.8294, 0.6422], ["H", "4c", 0.0703, 0.0578, 0.5866], ["H", "4c", 0.0651, 0.9175, 0.0374], ["H", "4c", 0.0997, 0.854, 0.4088], ["H", "4c", 0.1123, 0.8956, 0.8612], ["H", "4c", 0.1278, 0.3761, 0.5488], ["H", "4c", 0.1485, 0.8117, 0.2111], ["H", "4c", 0.1674, 0.145, 0.7849], ["H", "4c", 0.1758, 0.6468, 0.9156], ["H", "4c", 0.1829, 0.5463, 0.307], ["H", "4c", 0.1952, 0.8384, 0.4007], ["H", "4c", 0.2334, 0.1347, 0.1544], ["H", "4c", 0.239, 0.9252, 0.0092], ["H", "4c", 0.2519, 0.3212, 0.7971], ["Cd", "2a", 0, 0.3339, 0], ["C", "4c", 0.0464, 0.0164, 0.6657], ["C", "4c", 0.0748, 0.5134, 0.2862], ["C", "4c", 0.0804, 0.0358, 0.8362], ["C", "4c", 0.1071, 0.2887, 0.8637], ["C", "4c", 0.1179, 0.6769, 0.3955], ["C", "4c", 0.1643, 0.7208, 0.3239], ["C", "4c", 0.1661, 0.6733, 0.6749], ["C", "4c", 0.1838, 0.5267, 0.8273], ["C", "4c", 0.2448, 0.4735, 0.8679], ["O", "4c", 0.0428, 0.6245, 0.1697], ["O", "4c", 0.0747, 0.2885, 0.3106], ["O", "4c", 0.0864, 0.4652, 0.9113], ["O", "4c", 0.1802, 0.8916, 0.6753]], "relaxed_in": "r²SCAN+rVV10", "starting_structure": "a measured one from the Crystallography Open Database"}, "ground_state": {"method": "r²SCAN+rVV10", "program": "our DFT code", "energy_above_hull_meV_per_atom": 110, "magnetic_order": "none"}, "notes_on_the_results": {"notes": ["VASP then ran DD-RSH-CAM on five of the defect's structures and on the perfect cell, with the atoms held. Those are the states that were stable in r²SCAN or might become so, and the hybrid hasn't tested any other charge. The valence-band top is the perfect cell's highest level, moved by r²SCAN's step from its k-point to the true top, and the gap of 9.1 eV is DD-RSH-CAM's by our DFT code. DD-RSH-CAM's share of exact exchange falls from 100% at short range to 42% at long range, which is the inverse of the crystal's electronic permittivity, and is half way between at 0.4 Å.", "As the Fermi level rises through the gap, the defect's charge goes from +2 to +1, then 0, then −1. (+2/+1) lies 2.03 eV above the valence-band top and 7.06 eV below the conduction-band bottom. (+1/0) lies 3.78 eV above the valence-band top and 5.30 eV below the conduction-band bottom. (0/−1) lies 7.82 eV above the valence-band top and 1.27 eV below the conduction-band bottom.", "Counting from the valence-band top, the study from r²SCAN+rVV10's energies, in HSE06's gap of 6.3 eV, has (+2/+1) at 0.39 eV; (+1/0) at 1.94 eV; (0/−1) at 5.58 eV. That puts (+2/+1) 5.89 eV, (+1/0) 4.34 eV and (0/−1) 0.70 eV below HSE06's conduction-band bottom.", "At a charge of 0, one H atom nearby moves 1.5 Å, and then has 1 N at 1.02 Å, while 5 other H atoms move 0.8 to 1.5 Å. At a charge of −1, with one unpaired electron and 83% of the atoms' spin on one C and one O, one H atom nearby moves 1.5 Å, and then has 1 N at 1.02 Å, while 3 other H atoms move 0.8 to 1.4 Å. At a charge of +1, with one unpaired electron and 80% of the atoms' spin on one C and one O, one H atom nearby moves 2.2 Å, and then has 1 C at 1.09 Å, while 3 other H atoms move 1.6 to 1.7 Å. At a charge of +2, one H atom nearby moves 2.4 Å, and then has 1 C at 1.09 Å, while 3 other H atoms move 1.7 to 2.0 Å.", "At a charge of +2, DD-RSH-CAM leaves a force of 4.0 eV/Å, net of any in the perfect cell, on an atom, so that state might gain up to some tenths of an eV by relaxing.", "At a charge of +1 and −2 at least one starting structure didn't settle, or rearranged the whole cell, and is left out.", "In the study in r²SCAN, the last hole at a charge of +2 is bound hardly more deeply, if at all, than one that traps itself in the perfect crystal, which gains 0.93 eV with its self-interaction avoided. So it may belong or pass to the host, and that charge may not be stable. In the study in r²SCAN, the last electron at a charge of −1 is bound hardly more deeply, if at all, than one that traps itself in the perfect crystal, which gains 1.21 eV with its self-interaction avoided. So it may belong or pass to the host, and that charge may not be stable. In our tests on nine oxides of Zn, Cd or main-group metals, DD-RSH-CAM's gap was always wider than the measured one, by 0.7 eV on average. So this gap may be too wide, and levels may lie nearer one edge or both than is given."]}, "run_times": {"this_property": ["Our DFT code, r²SCAN DFPT permittivity and Born charges with their ground state (65 atoms, 15 k-points, further k-points of its own for the field's response): 32 s on 16 vCPUs (Intel Xeon).", "Our DFT code, RPA@r²SCAN dielectric matrix at one q-point with its ground state (65 atoms, 3 k-points, 2,495 empty bands, 100 eV screening cutoff): 9.3 min on 16 vCPUs (Intel Xeon).", "Our DFT code, DD-RSH-CAM single point (65 atoms, 15 k-points): 4.5 min on 16 vCPUs (Intel Xeon).", "Our DFT code, DD-RSH-CAM's screened stand-in single point with band energies (65 atoms, 15 k-points, bands at 6 k-points): 9.7 min on 16 vCPUs (Intel Xeon).", "Our DFT code, r²SCAN single point, 2 runs (65 atoms): 12 s (15 k-points) and 27 s (80 k-points) on 16 vCPUs (AMD EPYC).", "Our DFT code, r²SCAN single point with band energies, 3 runs (65 atoms, 15 k-points): from 21 s (bands at 25 k-points) to 44 s (bands at 44 k-points) on 16 vCPUs (AMD EPYC), summing to 95 s.", "Our DFT code, HSE06 single point with band energies (65 atoms, 15 k-points, bands at 5 k-points): 6.6 min on 16 vCPUs (AMD EPYC).", "Our DFT code, r²SCAN single point with band energies (65 atoms, 36 k-points, bands at 4 k-points): 17 s on 16 vCPUs (AMD EPYC).", "Our DFT code, r²SCAN DFPT Γ-point phonons, permittivity and Born charges with their ground state (65 atoms, 15 k-points, further k-points of its own for the field's response): 3.5 min on 16 vCPUs (AMD EPYC).", "pydefect, finite-size charge corrections, 21 runs: 2 to 3 s each on 4 vCPUs, summing to 50 s.", "Its runs, timed or not, include those on the perfect crystal, and the semilocal search for the defect's structures."]}}